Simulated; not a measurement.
{"formula": "LiCaGe2", "space_group": "Pnma", "property": "relaxed structure and formation energy", "method": {"name": "r²SCAN", "program": "dft", "known_error": "On alloys and other crystals with few anions or none in our tests, it missed measured formation enthalpies by 0.05 eV per atom and volumes by 1.5% on average. Its competing phases and elements may have used one too. Put on one zero, their energies agreed within 0.13 meV per atom in nine of ten, but about one magnetic run in fifty ended in another state."}, "notes": ["A learned potential took the relaxation's first steps, and DFT finished it. No distortion of lower symmetry was looked for, except any that an order of spins or orbitals brings, so the crystal may be unstable against one.", "The hull is built from a list of measured and predicted phases of these elements, in the same method. Most of those were relaxed by a learned potential and then loosely by DFT, which in a few left the potential's cell as it was.", "The states at the Fermi level are averaged over about 0.1 eV.", "A label such as Ge1 counts that element's sites, in the structure's order.", "The formation energy is relative to bcc Li, fcc Ca and diamond Ge.", "Our list of phases has no other structure of this formula, so none was compared."], "values": {"formation_energy_eV_per_atom": -0.579, "energy_above_hull_meV_per_atom": 0, "cohesive_energy_eV_per_atom": 3.43, "band_gap_eV": 0.0, "states_at_fermi_level_per_eV_per_atom": 0.33, "unenhanced_sommerfeld_coefficient_mJ_per_K2_per_mol_of_atoms": 0.78, "density_g_per_cm3": 3.8, "volume_Å3_per_atom": 20.99, "magnetic_order": "none", "dimensions_of_bonding": 3, "is_polar": false, "nearest_neighbours_Å": {"Ge–Ge": 2.47, "Li–Ge": 2.63, "Ca–Ge": 3.1}, "neighbours": {"Li": "5 Ge at 2.63 to 2.76 Å, 2 Li at 3.08 Å and 4 Ca (2 at 3.49 and 2 at 3.60 Å)", "Ca": "9 Ge at 3.10 to 3.37 Å and 4 Li (2 at 3.49 and 2 at 3.60 Å)", "Ge1": "2 Ge at 2.47 Å, 3 Li (1 at 2.65 and 2 at 2.69 Å) and 4 Ca (2 at 3.10, 1 at 3.31 and 1 at 3.33 Å)", "Ge2": "2 Ge at 2.47 Å, 2 Li at 2.63 and 2.76 Å and 5 Ca (2 at 3.10, 2 at 3.24 and 1 at 3.37 Å)"}, "shortest_distances_of_other_pairs_Å": {"Ca–Ca": 3.91}, "lowest_mixture_of_other_formulas": [{"formula": "LiCa2Ge3", "space_group": "Pnnm", "share_of_atoms": 0.75, "formation_energy_eV_per_atom": -0.653, "structure_is_from": "the Materials Project"}, {"formula": "LiGe", "space_group": "I4_1/a", "share_of_atoms": 0.25, "formation_energy_eV_per_atom": -0.302, "structure_is_from": "the Materials Project"}], "energy_above_that_mixture_meV_per_atom": -14}, "measured": ["Measured at an unlisted temperature: a = 8.070 Å, b = 3.930 Å and c = 10.770 Å (Zeitschrift für Naturforschung B 26, 534, 1971; COD 7222879). The relaxed volume is 1.7% smaller. In the measured cell, the relaxed fractional coordinates put every atom within 0.07 Å of its measured place. One Li atom's 2 nearest Li in the measured crystal lie at a mean of 3.20 Å, and in the relaxed one the same atoms lie at a mean of 3.08 Å. Either the calculation or the measurement may be at fault, since published coordinates are often much less sure than the cell.", "Measured: volume 21.35 Å³/atom (diffraction)."], "structure": {"cell": {"a": 8.03, "b": 3.907, "c": 10.704}, "sites": [["Li", "4c", 0.0065, 0.25, 0.1112], ["Ca", "4c", 0.3681, 0.25, 0.8642], ["Ge", "4c", 0.2721, 0.25, 0.5637], ["Ge", "4c", 0.3383, 0.25, 0.1783]], "relaxed_in": "r²SCAN", "before_relaxation": {"source": "a measured one from the Crystallography Open Database", "space_group": "Pnma", "cell": {"a": 8.07, "b": 3.93, "c": 10.77}, "sites": [["Li", "4c", 0.005, 0.25, 0.117], ["Ca", "4c", 0.365, 0.25, 0.865], ["Ge", "4c", 0.273, 0.25, 0.563], ["Ge", "4c", 0.34, 0.25, 0.177]]}}, "notes_on_the_results": {"notes": ["The relaxed crystal is itself among the listed phases, one from the Materials Project, and the Materials Project or the COD lists a sample in its space group.", "No moments survive from a start with parallel spins."]}, "run_times": {"relaxation_and_ground_state": ["r²SCAN single point, 2 runs (16 atoms): 17 s (120 k-points, light settings) and 23 s (36 k-points, spin-polarised) on 4 vCPUs (AMD EPYC).", "r²SCAN single point, 2 runs (16 atoms): 12 s (264 k-points) and 13 s (120 k-points, spin-polarised, light settings) on 16 vCPUs (AMD EPYC).", "r²SCAN relaxation (16 atoms, 120 k-points, 4 steps): 12 s on 16 vCPUs (AMD EPYC).", "r²SCAN single point with band energies (16 atoms, 144 k-points, bands at 150 k-points): 20 s on 16 vCPUs (AMD EPYC).", "Together these used 18 vCPU-minutes."]}}